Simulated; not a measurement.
{"formula": "Sr3Fe2RhO9", "space_group": "P-3m1", "property": "band gap", "method": {"name": "HSE06, without phonons or spin–orbit coupling", "program": "dft", "known_error": "In our tests on 44 magnetic insulators of 3d metals, HSE06 missed the measured gap, mostly an edge of absorption, by 0.7 eV on average, and was usually too wide."}, "notes": ["Whether the gap is direct is judged in the zone of the magnetic cell, which is twice as large as the crystal's primitive cell and folds its bands.", "An atomic sphere holds only a third to three quarters of a 4d or 5d ion's spin.", "The remaining notes are on the crystal's structure and ground state.", "r²SCAN+U can choose the wrong magnetic order, or give one to a crystal that really has none."], "caution": "Some of these results are doubtful; see the notes after them.", "structure": {"cell": {"a": 5.558, "c": 6.814}, "sites": [["Sr", "1a", 0, 0, 0], ["Sr", "2d", "1/3", "2/3", 0.3305], ["Fe", "2d", "1/3", "2/3", 0.8491], ["Rh", "1b", 0, 0, 0.5], ["O", "3e", 0.5, 0, 0], ["O", "6i", 0.1639, 0.8361, 0.6618]], "relaxed_in": "r²SCAN+U (U = 2.5 eV on Fe)", "starting_structure": "a calculated one from the Alexandria database"}, "values": {"band_gap_eV": 0.76, "gap_type": "direct", "least_direct_gap_eV": 0.76, "sizes_of_the_largest_moments_within_atomic_spheres_μB": {"Fe": 3.85, "Rh": 1.41, "O": 0.24}}, "ground_state": {"method": "r²SCAN+U", "program": "dft", "energy_above_hull_meV_per_atom": 13, "band_gap_eV": 0.2, "magnetic_order": "antiferromagnetic"}, "notes_on_the_results": {"notes": ["HSE06 can hold up moments and open a false gap in a compound of a 4d or 5d metal that is really a metal, as many ruthenates and molybdates are.", "The remaining notes are on the crystal's structure and ground state.", "Against the structure on which the magnetic orders were first compared, the lowest one's relaxation shifts atoms by up to 0.07 Å.", "The ground state leaves out spin–orbit coupling, which is strong on Rh, and can change or remove the moments, and with them the order and any gap."]}, "run_times": {"this_property": ["HSE06 single point with band energies, 2 runs (30 atoms, 36 k-points, bands at 5 k-points, spin-polarised): 78 s to 2.2 min each on 16 vCPUs (AMD EPYC).", "HSE06 single point with band energies (30 atoms, 36 k-points, bands at 5 k-points, spin-polarised): 71 s on 32 vCPUs (AMD EPYC).", "PBEsol+U single point, 4 runs (30 atoms, 9 k-points, spin-polarised): 9 to 15 s each on 4 vCPUs (AMD EPYC), summing to 44 s.", "PBEsol+U search for the lowest filling of the orbitals (30 atoms, 9 k-points, spin-polarised, light settings): 43 s on 4 vCPUs (AMD EPYC).", "Together these used 1.7 vCPU-hours."]}}